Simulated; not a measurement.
{"series": "Fluorite oxides with 2 Al on cation sites and 2 Ta on cation sites, in a cell of 32 formula units, stress-free", "what_changes": "the host", "about": "These values are gathered from the members' own records, and the series may have further members that aren't given here. A pair of members is compared in the methods that have both. The methods disagree on it if two put it in opposite orders, each by more than any stated margin, and it's otherwise too close to tell if one is within that margin. Signs are counted likewise. A percentage is null where the mean size is within the margin. Agreement between methods doesn't show that they're right.", "quantities": [{"quantity": "the monoclinic (P2₁/c) phase's energy over the polar phase's, in meV per formula unit", "methods_and_checks": ["DFT, from structures that the learned potential PET-MAD proposed. Each semilocal functional has its own relaxations, and any other method is a single point on those of r²SCAN+rVV10. The nearest checks against measurements follow, for r²SCAN+rVV10. The tetragonal phase's energy over the monoclinic's at 0 K, against the heats of that change in hot HfO2 and ZrO2: 28% too high on 2 values (mark 30%); the change is 98% off. This missed our marks. Whether the dopants with which one lab found a high remanent polarisation (Y, La, Sr, Ba, Nd, Sm and Er) favour polar over monoclinic HfO2, at 6.25%, more than those with a low one (Al, Ga, In, Mg, Co and Ni): 42 of 42 pairs go the right way. This met our marks. The order within either group wasn't tested. Which way HfO2's phases move with more Y, Sr, Ba, Mg or Ce, against experiment: 5 of 6 go the right way. This met our marks. The wrong one is Mg's."], "members": [{"member": "Hf0.5Zr0.5O2", "r²SCAN+rVV10": -38.7, "r²SCAN": -54.3, "PBEsol": -55.4, "LDA": -44.3, "HSE06": -66.3}, {"member": "HfO2", "r²SCAN+rVV10": -46.5, "r²SCAN": -62.5, "PBEsol": -61.5, "LDA": -51.8, "HSE06": -70.9}, {"member": "ZrO2", "r²SCAN+rVV10": -34.7, "r²SCAN": -49.5, "PBEsol": -51.9, "LDA": -40.4, "HSE06": -62.7}], "agreement": {"margin": 2.0, "all methods": {"on_each_member's_sign": {"agree": 3, "disagree": 0}, "on_each_pair's_order": {"agree": 3, "disagree": 0}}, "r²SCAN against r²SCAN+rVV10": {"on_each_member's_sign": {"agree": 3, "disagree": 0}, "on_each_pair's_order": {"agree": 3, "disagree": 0}, "mean_difference": -15.5, "mean_absolute_difference_as_percent_of_the_mean_size": 38.7, "mean_absolute_difference_in_changes_between_members_as_percent_of_their_mean_size": 10.2}, "PBEsol against r²SCAN+rVV10": {"on_each_member's_sign": {"agree": 3, "disagree": 0}, "on_each_pair's_order": {"agree": 3, "disagree": 0}, "mean_difference": -16.3, "mean_absolute_difference_as_percent_of_the_mean_size": 40.8, "mean_absolute_difference_in_changes_between_members_as_percent_of_their_mean_size": 18.6}, "LDA against r²SCAN+rVV10": {"on_each_member's_sign": {"agree": 3, "disagree": 0}, "on_each_pair's_order": {"agree": 3, "disagree": 0}, "mean_difference": -5.53, "mean_absolute_difference_as_percent_of_the_mean_size": 13.8, "mean_absolute_difference_in_changes_between_members_as_percent_of_their_mean_size": 3.4}, "HSE06 against r²SCAN+rVV10": {"on_each_member's_sign": {"agree": 3, "disagree": 0}, "on_each_pair's_order": {"agree": 3, "disagree": 0}, "mean_difference": -26.7, "mean_absolute_difference_as_percent_of_the_mean_size": 66.7, "mean_absolute_difference_in_changes_between_members_as_percent_of_their_mean_size": 30.5}}}, {"quantity": "the tetragonal (P4₂/nmc) phase's energy over the polar phase's, in meV per formula unit", "methods_and_checks": ["DFT, from structures that the learned potential PET-MAD proposed. Each semilocal functional has its own relaxations, and any other method is a single point on those of r²SCAN+rVV10. The nearest checks against measurements follow, for r²SCAN+rVV10. The tetragonal phase's energy over the monoclinic's at 0 K, against the heats of that change in hot HfO2 and ZrO2: 28% too high on 2 values (mark 30%); the change is 98% off. This missed our marks. Whether the dopants with which one lab found a high remanent polarisation (Y, La, Sr, Ba, Nd, Sm and Er) favour polar over monoclinic HfO2, at 6.25%, more than those with a low one (Al, Ga, In, Mg, Co and Ni): 42 of 42 pairs go the right way. This met our marks. The order within either group wasn't tested. Which way HfO2's phases move with more Y, Sr, Ba, Mg or Ce, against experiment: 5 of 6 go the right way. This met our marks. The wrong one is Mg's."], "members": [{"member": "Hf0.5Zr0.5O2", "note": "Its own record lists a doubt. The cell that is listed as tetragonal is so only on average. It has distorted with the cell's own period, and only 54% of the Hf and Zr that could have eight bonds keep them. An undistorted tetragonal phase would lie higher.", "r²SCAN+rVV10": 17.8, "r²SCAN": 12.0, "PBEsol": 17.7, "LDA": 17.2, "HSE06": 10.1}, {"member": "HfO2", "note": "Its own record lists a doubt. The cell that is listed as tetragonal is so only on average. It has distorted with the cell's own period, and only 29% of the Hf and Zr that could have eight bonds keep them. An undistorted tetragonal phase would lie higher.", "r²SCAN+rVV10": 27.0, "r²SCAN": 18.8, "PBEsol": 23.8, "LDA": 29.6, "HSE06": 14.4}, {"member": "ZrO2", "r²SCAN+rVV10": -0.9, "r²SCAN": -2.2, "PBEsol": 5.2, "LDA": -3.5, "HSE06": -0.5}], "agreement": {"margin": 2.0, "all methods": {"on_each_member's_sign": {"agree": 2, "disagree": 1}, "on_each_pair's_order": {"agree": 3, "disagree": 0}}, "r²SCAN against r²SCAN+rVV10": {"on_each_member's_sign": {"agree": 2, "disagree": 0, "too_close_to_tell": 1}, "on_each_pair's_order": {"agree": 3, "disagree": 0}, "mean_difference": -5.1, "mean_absolute_difference_as_percent_of_the_mean_size": 33.5, "mean_absolute_difference_in_changes_between_members_as_percent_of_their_mean_size": 24.7}, "PBEsol against r²SCAN+rVV10": {"on_each_member's_sign": {"agree": 2, "disagree": 0, "too_close_to_tell": 1}, "on_each_pair's_order": {"agree": 3, "disagree": 0}, "mean_difference": 0.933, "mean_absolute_difference_as_percent_of_the_mean_size": 20.6, "mean_absolute_difference_in_changes_between_members_as_percent_of_their_mean_size": 33.3}, "LDA against r²SCAN+rVV10": {"on_each_member's_sign": {"agree": 2, "disagree": 0, "too_close_to_tell": 1}, "on_each_pair's_order": {"agree": 3, "disagree": 0}, "mean_difference": -0.2, "mean_absolute_difference_as_percent_of_the_mean_size": 12.7, "mean_absolute_difference_in_changes_between_members_as_percent_of_their_mean_size": 18.6}, "HSE06 against r²SCAN+rVV10": {"on_each_member's_sign": {"agree": 2, "disagree": 0, "too_close_to_tell": 1}, "on_each_pair's_order": {"agree": 3, "disagree": 0}, "mean_difference": -6.63, "mean_absolute_difference_as_percent_of_the_mean_size": 45.3, "mean_absolute_difference_in_changes_between_members_as_percent_of_their_mean_size": 46.6}}}, {"quantity": "the polar phase's gap, in eV", "methods_and_checks": ["DFT, from structures that the learned potential PET-MAD proposed. Each semilocal functional has its own relaxations, and any other method is a single point on those of r²SCAN+rVV10. The gap counts a defect's level. The nearest checks against measurements follow. The HSE06 gap, against a film of Hf0.5Zr0.5O2: 6% too high on 1 value (mark 10%). This met our marks."], "members": [{"member": "Hf0.5Zr0.5O2", "r²SCAN+rVV10": 4.21, "r²SCAN": 4.23, "PBEsol": 3.72, "LDA": 3.71, "HSE06": 5.36}, {"member": "HfO2", "r²SCAN+rVV10": 4.28, "r²SCAN": 4.28, "PBEsol": 3.78, "LDA": 3.76, "HSE06": 5.44}, {"member": "ZrO2", "r²SCAN+rVV10": 4.17, "r²SCAN": 4.18, "PBEsol": 3.68, "LDA": 3.67, "HSE06": 5.3}], "agreement": {"margin": 0.03, "all methods": {"on_each_member's_sign": {"agree": 3, "disagree": 0}, "on_each_pair's_order": {"agree": 3, "disagree": 0}}, "r²SCAN against r²SCAN+rVV10": {"on_each_member's_sign": {"agree": 3, "disagree": 0}, "on_each_pair's_order": {"agree": 3, "disagree": 0}, "mean_difference": 0.01, "mean_absolute_difference_as_percent_of_the_mean_size": 0.2, "mean_absolute_difference_in_changes_between_members_as_percent_of_their_mean_size": 18.2}, "PBEsol against r²SCAN+rVV10": {"on_each_member's_sign": {"agree": 3, "disagree": 0}, "on_each_pair's_order": {"agree": 3, "disagree": 0}, "mean_difference": -0.493, "mean_absolute_difference_as_percent_of_the_mean_size": 11.7, "mean_absolute_difference_in_changes_between_members_as_percent_of_their_mean_size": 9.1}, "LDA against r²SCAN+rVV10": {"on_each_member's_sign": {"agree": 3, "disagree": 0}, "on_each_pair's_order": {"agree": 3, "disagree": 0}, "mean_difference": -0.507, "mean_absolute_difference_as_percent_of_the_mean_size": 12.0, "mean_absolute_difference_in_changes_between_members_as_percent_of_their_mean_size": 18.2}, "HSE06 against r²SCAN+rVV10": {"on_each_member's_sign": {"agree": 3, "disagree": 0}, "on_each_pair's_order": {"agree": 3, "disagree": 0}, "mean_difference": 1.15, "mean_absolute_difference_as_percent_of_the_mean_size": 27.2, "mean_absolute_difference_in_changes_between_members_as_percent_of_their_mean_size": 27.3}}}, {"quantity": "the barrier to uniform reversal by the tetragonal structure, in meV per formula unit", "methods_and_checks": ["DFT, from structures that the learned potential PET-MAD proposed. Each semilocal functional has its own relaxations, and any other method is a single point on those of r²SCAN+rVV10. A barrier is its top over the starting state, so it leaves out the larger climb from any lower structure on the way. Barriers have no measured values. The nearest checks against measurements follow, for r²SCAN+rVV10. The steepest slope of a uniform reversal's energy against its polarisation, on the route where it's least, against the coercive fields along c of (111) HfO2 films with Ce, Y or Zr: 7.7 times as large on 5 values (mark 50%). This missed our marks. Films switch by nuclei and moving walls."], "members": [{"member": "Hf0.5Zr0.5O2", "r²SCAN+rVV10": 42.2, "r²SCAN": 37.0, "PBEsol": 44.6, "LDA": 45.5, "HSE06": 34.2}, {"member": "HfO2", "r²SCAN+rVV10": 53.9, "r²SCAN": 46.6, "PBEsol": 54.4, "LDA": 59.0, "HSE06": 43.2}, {"member": "ZrO2", "r²SCAN+rVV10": 27.2, "r²SCAN": 24.0, "PBEsol": 29.7, "LDA": 28.0, "HSE06": 24.4}], "agreement": {"margin": 2.0, "all methods": {"on_each_member's_sign": {"agree": 3, "disagree": 0}, "on_each_pair's_order": {"agree": 3, "disagree": 0}}, "r²SCAN against r²SCAN+rVV10": {"on_each_member's_sign": {"agree": 3, "disagree": 0}, "on_each_pair's_order": {"agree": 3, "disagree": 0}, "mean_difference": -5.23, "mean_absolute_difference_as_percent_of_the_mean_size": 12.7, "mean_absolute_difference_in_changes_between_members_as_percent_of_their_mean_size": 15.4}, "PBEsol against r²SCAN+rVV10": {"on_each_member's_sign": {"agree": 3, "disagree": 0}, "on_each_pair's_order": {"agree": 3, "disagree": 0}, "mean_difference": 1.8, "mean_absolute_difference_as_percent_of_the_mean_size": 4.4, "mean_absolute_difference_in_changes_between_members_as_percent_of_their_mean_size": 7.5}, "LDA against r²SCAN+rVV10": {"on_each_member's_sign": {"agree": 3, "disagree": 0}, "on_each_pair's_order": {"agree": 3, "disagree": 0}, "mean_difference": 3.07, "mean_absolute_difference_as_percent_of_the_mean_size": 7.5, "mean_absolute_difference_in_changes_between_members_as_percent_of_their_mean_size": 16.1}, "HSE06 against r²SCAN+rVV10": {"on_each_member's_sign": {"agree": 3, "disagree": 0}, "on_each_pair's_order": {"agree": 3, "disagree": 0}, "mean_difference": -7.17, "mean_absolute_difference_as_percent_of_the_mean_size": 17.4, "mean_absolute_difference_in_changes_between_members_as_percent_of_their_mean_size": 29.6}}}, {"quantity": "the barrier to uniform reversal across the cation planes, in meV per formula unit", "methods_and_checks": ["DFT, from structures that the learned potential PET-MAD proposed. Each semilocal functional has its own relaxations, and any other method is a single point on those of r²SCAN+rVV10. A barrier is its top over the starting state, so it leaves out the larger climb from any lower structure on the way. Barriers have no measured values. The nearest checks against measurements follow, for r²SCAN+rVV10. The steepest slope of a uniform reversal's energy against its polarisation, on the route where it's least, against the coercive fields along c of (111) HfO2 films with Ce, Y or Zr: 7.7 times as large on 5 values (mark 50%). This missed our marks. Films switch by nuclei and moving walls."], "members": [{"member": "Hf0.5Zr0.5O2", "r²SCAN+rVV10": 143.3, "r²SCAN": 158.0, "PBEsol": 144.0, "LDA": 139.2, "HSE06": 174.9}, {"member": "HfO2", "r²SCAN+rVV10": 157.9, "r²SCAN": 172.5, "PBEsol": 157.5, "LDA": 153.8, "HSE06": 188.5}, {"member": "ZrO2", "r²SCAN+rVV10": 126.3, "r²SCAN": 141.4, "PBEsol": 128.2, "LDA": 122.8, "HSE06": 160.4}], "agreement": {"margin": 2.0, "all methods": {"on_each_member's_sign": {"agree": 3, "disagree": 0}, "on_each_pair's_order": {"agree": 3, "disagree": 0}}, "r²SCAN against r²SCAN+rVV10": {"on_each_member's_sign": {"agree": 3, "disagree": 0}, "on_each_pair's_order": {"agree": 3, "disagree": 0}, "mean_difference": 14.8, "mean_absolute_difference_as_percent_of_the_mean_size": 10.4, "mean_absolute_difference_in_changes_between_members_as_percent_of_their_mean_size": 1.6}, "PBEsol against r²SCAN+rVV10": {"on_each_member's_sign": {"agree": 3, "disagree": 0}, "on_each_pair's_order": {"agree": 3, "disagree": 0}, "mean_difference": 0.733, "mean_absolute_difference_as_percent_of_the_mean_size": 0.7, "mean_absolute_difference_in_changes_between_members_as_percent_of_their_mean_size": 7.3}, "LDA against r²SCAN+rVV10": {"on_each_member's_sign": {"agree": 3, "disagree": 0}, "on_each_pair's_order": {"agree": 3, "disagree": 0}, "mean_difference": -3.9, "mean_absolute_difference_as_percent_of_the_mean_size": 2.7, "mean_absolute_difference_in_changes_between_members_as_percent_of_their_mean_size": 1.9}, "HSE06 against r²SCAN+rVV10": {"on_each_member's_sign": {"agree": 3, "disagree": 0}, "on_each_pair's_order": {"agree": 3, "disagree": 0}, "mean_difference": 32.1, "mean_absolute_difference_as_percent_of_the_mean_size": 22.5, "mean_absolute_difference_in_changes_between_members_as_percent_of_their_mean_size": 11.1}}}, {"quantity": "the barrier on the lowest free path found, in meV per formula unit", "methods_and_checks": ["DFT, from structures that the learned potential PET-MAD proposed. Each semilocal functional has its own relaxations, and any other method is a single point on those of r²SCAN+rVV10. A barrier is its top over the starting state, so it leaves out the larger climb from any lower structure on the way. On a free path the rows of atoms needn't reverse in step, so its barrier depends on the cell's size. The main method is r²SCAN+rVV10. The other methods have only the saddle that is highest in the main one. Barriers have no measured values. The nearest checks against measurements follow, for r²SCAN+rVV10. The steepest slope of a uniform reversal's energy against its polarisation, on the route where it's least, against the coercive fields along c of (111) HfO2 films with Ce, Y or Zr: 7.7 times as large on 5 values (mark 50%). This missed our marks. Films switch by nuclei and moving walls."], "members": [{"member": "Hf0.5Zr0.5O2", "r²SCAN+rVV10": 27.3, "r²SCAN": 22.8, "PBEsol": 28.0, "LDA": 29.2, "HSE06": 21.6}, {"member": "HfO2", "r²SCAN+rVV10": 40.2, "PBEsol": 39.1, "LDA": 42.2}, {"member": "ZrO2", "note": "Its own record lists a doubt. The structure found as the free path's top lies no higher than an end of its path in HSE06 (6.9 meV per formula unit), so it's no top there, and isn't given as a barrier. The free path's top lies at 1.25 eV a cell in PET-MAD and 0.34 in r²SCAN+rVV10, where an atom has moved 0.60 Å from the path. So the search is a poor guide here, and it wasn't tested that this saddle still joins the two states.", "r²SCAN+rVV10": 10.7, "r²SCAN": 6.8, "PBEsol": 14.4, "LDA": 13.3}]}, {"quantity": "the polarisation that reverses by the tetragonal structure, in μC/cm²", "methods_and_checks": ["DFT, from structures that the learned potential PET-MAD proposed. Each semilocal functional has its own relaxations, and any other method is a single point on those of r²SCAN+rVV10. The nearest checks against measurements follow, for r²SCAN+rVV10. The polarisation by the tetragonal route, against spontaneous ones inferred from Y-doped HfO2 films: 12% off on 3 values (mark 20%). This met our marks. That polarisation, against √3 times the remanent one of (111) HfO2 films with Ce, Y or Zr: 2.1 times as large on 5 values (mark 20%); the changes are 46% off; 2 of 2 go the right way. This missed our marks. A remanent value counts only the part of a film that is polar and switches."], "members": [{"member": "Hf0.5Zr0.5O2", "r²SCAN+rVV10": 48.6, "r²SCAN": 45.6, "PBEsol": 49.5, "LDA": 52.6}, {"member": "HfO2", "r²SCAN+rVV10": 49.3, "r²SCAN": 46.3, "PBEsol": 49.9, "LDA": 53.1}, {"member": "ZrO2", "r²SCAN+rVV10": 47.5, "r²SCAN": 44.4, "PBEsol": 48.7, "LDA": 51.8}], "agreement": {"margin": 0.3, "all methods": {"on_each_member's_sign": {"agree": 3, "disagree": 0}, "on_each_pair's_order": {"agree": 3, "disagree": 0}}, "r²SCAN against r²SCAN+rVV10": {"on_each_member's_sign": {"agree": 3, "disagree": 0}, "on_each_pair's_order": {"agree": 3, "disagree": 0}, "mean_difference": -3.03, "mean_absolute_difference_as_percent_of_the_mean_size": 6.3, "mean_absolute_difference_in_changes_between_members_as_percent_of_their_mean_size": 5.6}, "PBEsol against r²SCAN+rVV10": {"on_each_member's_sign": {"agree": 3, "disagree": 0}, "on_each_pair's_order": {"agree": 3, "disagree": 0}, "mean_difference": 0.9, "mean_absolute_difference_as_percent_of_the_mean_size": 1.9, "mean_absolute_difference_in_changes_between_members_as_percent_of_their_mean_size": 33.3}, "LDA against r²SCAN+rVV10": {"on_each_member's_sign": {"agree": 3, "disagree": 0}, "on_each_pair's_order": {"agree": 3, "disagree": 0}, "mean_difference": 4.03, "mean_absolute_difference_as_percent_of_the_mean_size": 8.3, "mean_absolute_difference_in_changes_between_members_as_percent_of_their_mean_size": 27.8}}}, {"quantity": "the polarisation that reverses across the cation planes, in μC/cm²", "methods_and_checks": ["DFT, from structures that the learned potential PET-MAD proposed. Each semilocal functional has its own relaxations, and any other method is a single point on those of r²SCAN+rVV10. The nearest checks against measurements follow, for r²SCAN+rVV10. The polarisation by the tetragonal route, against spontaneous ones inferred from Y-doped HfO2 films: 12% off on 3 values (mark 20%). This met our marks. That polarisation, against √3 times the remanent one of (111) HfO2 films with Ce, Y or Zr: 2.1 times as large on 5 values (mark 20%); the changes are 46% off; 2 of 2 go the right way. This missed our marks. A remanent value counts only the part of a film that is polar and switches."], "members": [{"member": "Hf0.5Zr0.5O2", "r²SCAN+rVV10": 74.1, "r²SCAN": 76.8, "PBEsol": 73.5, "LDA": 72.3}, {"member": "HfO2", "r²SCAN+rVV10": 74.1, "r²SCAN": 76.8, "PBEsol": 73.5, "LDA": 72.1}, {"member": "ZrO2", "r²SCAN+rVV10": 74.7, "r²SCAN": 78.5, "PBEsol": 73.6, "LDA": 72.3}], "agreement": {"margin": 0.3, "all methods": {"on_each_member's_sign": {"agree": 3, "disagree": 0}, "on_each_pair's_order": {"agree": 0, "disagree": 0, "too_close_to_tell": 3}}, "r²SCAN against r²SCAN+rVV10": {"on_each_member's_sign": {"agree": 3, "disagree": 0}, "on_each_pair's_order": {"agree": 2, "disagree": 0, "too_close_to_tell": 1}, "mean_difference": 3.07, "mean_absolute_difference_as_percent_of_the_mean_size": 4.1, "mean_absolute_difference_in_changes_between_members_as_percent_of_their_mean_size": 183.3}, "PBEsol against r²SCAN+rVV10": {"on_each_member's_sign": {"agree": 3, "disagree": 0}, "on_each_pair's_order": {"agree": 0, "disagree": 0, "too_close_to_tell": 3}, "mean_difference": -0.767, "mean_absolute_difference_as_percent_of_the_mean_size": 1.0, "mean_absolute_difference_in_changes_between_members_as_percent_of_their_mean_size": 83.3}, "LDA against r²SCAN+rVV10": {"on_each_member's_sign": {"agree": 3, "disagree": 0}, "on_each_pair's_order": {"agree": 0, "disagree": 0, "too_close_to_tell": 3}, "mean_difference": -2.07, "mean_absolute_difference_as_percent_of_the_mean_size": 2.8, "mean_absolute_difference_in_changes_between_members_as_percent_of_their_mean_size": 100.0}}}]}